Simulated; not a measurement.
{"formula": "Y2Rh3Ir", "space_group": "R-3m", "property": "relaxed structure and formation energy", "method": {"name": "r²SCAN", "program": "dft", "known_error": "On alloys and other crystals with few anions or none in our tests, it missed measured formation enthalpies by 0.05 eV per atom and volumes by 1.5% on average. Its competing phases and elements may have used any of our builds. Put on one zero, their energies agreed within 0.13 meV per atom in nine of ten, but about one magnetic run in fifty ended in another state."}, "notes": ["A learned potential took the relaxation's first steps, and DFT finished it. No distortion of lower symmetry was looked for, except any that an order of spins or orbitals brings, so the crystal may be unstable against one.", "The values with spin–orbit coupling rest on a further run, with no atom moved. All the others leave it out.", "The hull is built from a list of measured and predicted phases of these elements, in the same method. Most of those were relaxed by a learned potential and then loosely by DFT, which in a few left the potential's cell as it was.", "In our tests the cohesive energies of 22 transition metals missed by 0.4 eV per atom on average, and a compound carries its elements' errors in proportion.", "The states at the Fermi level are averaged over about 0.1 eV.", "The formation energy is relative to hcp Y (ferromagnetic in r²SCAN, unlike the real metal; the moments lower that metal by about 40 meV per Y atom), fcc Rh and fcc Ir.", "Our list of phases has no other structure of this formula, so none was compared."], "structure": {"cell": {"a": 5.301, "c": 13.041}, "sites": [["Y", "6c", 0, 0, 0.3746], ["Rh", "9d", 0.5, 0, 0.5], ["Ir", "3a", 0, 0, 0]], "relaxed_in": "r²SCAN", "before_relaxation": {"source": "a calculated one from the Alexandria database", "space_group": "R-3m", "cell": {"a": 5.347, "c": 13.124}, "sites": [["Y", "6c", 0, 0, 0.3745], ["Rh", "9d", 0.5, 0, 0.5], ["Ir", "3a", 0, 0, 0]]}}, "values": {"formation_energy_eV_per_atom": -0.803, "energy_above_hull_meV_per_atom": 0, "cohesive_energy_eV_per_atom": 6.08, "band_gap_eV": 0.0, "states_at_fermi_level_per_eV_per_atom": 0.47, "unenhanced_sommerfeld_coefficient_mJ_per_K2_per_mol_of_atoms": 1.11, "density_g_per_cm3": 10.66, "volume_Å3_per_atom": 17.63, "magnetic_order": "none", "formation_energy_with_spin_orbit_eV_per_atom": -0.804, "band_gap_with_spin_orbit_eV": 0.0, "states_at_fermi_level_with_spin_orbit_per_eV_per_atom": 0.5, "dimensions_of_bonding": 3, "is_polar": false, "nearest_neighbours_Å": {"Rh–Rh": 2.65, "Rh–Ir": 2.66, "Y–Ir": 3.11}, "neighbours": {"Y": "3 Ir at 3.11 Å, 9 Rh at 3.11 Å and 4 Y (3 at 3.24 and 1 at 3.27 Å)", "Rh": "4 Rh at 2.65 Å, 2 Ir at 2.66 Å and 6 Y at 3.11 Å [icosahedron]", "Ir": "6 Rh at 2.66 Å and 6 Y at 3.11 Å [icosahedron]"}, "lowest_mixture_of_other_formulas": [{"formula": "YRh2", "space_group": "Fd-3m", "share_of_atoms": 0.5, "formation_energy_eV_per_atom": -0.774, "structure_is_from": "the Materials Project"}, {"formula": "YRhIr", "space_group": "Imma", "share_of_atoms": 0.5, "formation_energy_eV_per_atom": -0.83, "structure_is_from": "Alexandria"}], "energy_above_that_mixture_meV_per_atom": -1}, "notes_on_the_results": {"notes": ["The relaxed crystal is itself among the listed phases, one from Alexandria.", "No lower state came from starting with parallel or opposed spins."]}, "run_times": {"relaxation_and_ground_state": ["The learned potential PET-MAD, first guess at the structure, which DFT may not use (6 atoms): 12 s on 4 vCPUs (Intel Xeon).", "r²SCAN single point, 9 runs: from 7 s (6 atoms, 7×7×7 k-mesh, light settings) to 17 s (12 atoms, 200 k-points, spin-polarised, light settings) on 4 vCPUs (AMD EPYC), summing to 91 s.", "r²SCAN single point, 2 runs (12 atoms, spin-polarised, light settings): 12 s (216 k-points) and 12 s (200 k-points) on 16 vCPUs (AMD EPYC).", "r²SCAN relaxation (6 atoms, 7×7×7 k-mesh, 6 steps): 11 s on 4 vCPUs (AMD EPYC).", "r²SCAN single point with band energies (6 atoms, 432 k-points, bands at 209 k-points): 14 s on 4 vCPUs (AMD EPYC).", "r²SCAN single point with density of states (6 atoms, 6×6×6 k-mesh, 12×12×12 k-mesh for the density of states): 10 s on 4 vCPUs (AMD EPYC).", "r²SCAN+SOC single point with density of states (6 atoms, 6×6×6 k-mesh, 12×12×12 k-mesh for the density of states): 15 s on 16 vCPUs (AMD EPYC).", "Together these used 20 vCPU-minutes."]}}